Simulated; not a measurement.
{"formula": "NbNi6Ga", "space_group": "P-6m2", "property": "electric field gradients and quadrupole couplings", "method": {"name": "r²SCAN", "program": "our DFT code", "known_error": "In our tests on 74 crystals, 83 quadrupole couplings of various elements lay typically 10% from the measured ones, and within 25% four times in five, though small ones can be far off."}, "notes": ["The gradients are for atoms at rest. Vzz is the tensor's principal value of largest size. A coupling is the size of eQVzz/h, for the isotope's tabulated quadrupole moment Q (Stone, IAEA, INDC(NDS)-0833, 2021). A site's number counts its element's sites in the structure's order."], "caution": "Some of these results are doubtful; see the notes after them.", "structure": {"cell": {"a": 5.08, "c": 4.135}, "sites": [["Nb", "1a", 0, 0, 0], ["Ni", "3j", 0.503, 0.497, 0], ["Ni", "3k", 0.8276, 0.1724, 0.5], ["Ga", "1d", "1/3", "2/3", 0.5]], "relaxed_in": "r²SCAN", "starting_structure": "a calculated one from the Alexandria database"}, "values": {"sites": {"Nb": {"Vzz_1e21_V_per_m2": -2.82, "asymmetry": 0.0, "isotope": "93Nb", "quadrupole_coupling_size_MHz": 21.8, "highest_NQR_line_MHz": 3.63}, "Ni1": {"Vzz_1e21_V_per_m2": 5.61, "asymmetry": 0.1, "isotope": "61Ni", "quadrupole_coupling_size_MHz": 22.0, "highest_NQR_line_MHz": 11.0}, "Ni2": {"Vzz_1e21_V_per_m2": 1.84, "asymmetry": 0.07, "isotope": "61Ni", "quadrupole_coupling_size_MHz": 7.21, "highest_NQR_line_MHz": 3.61}, "Ga": {"Vzz_1e21_V_per_m2": -0.59, "asymmetry": 0.0, "Vzz_axis": "along c", "isotope": "69Ga", "quadrupole_coupling_size_MHz": 2.46, "highest_NQR_line_MHz": 1.23}}}, "ground_state": {"method": "r²SCAN", "program": "our DFT code", "energy_above_hull_meV_per_atom": 75, "magnetic_order": "none"}, "notes_on_the_results": {"notes": ["By Löwdin's projections, Ga's p orbital along the axis of Vzz holds 0.95 electrons, and the two across it 0.91 each on average. These counts move charge from anions to cations, so they compare only between sites with like neighbours, and to about 0.03 electron. In our tests an imbalance of under 0.2 electron followed the gradient poorly.", "The gradient at Ni1 and Ni2 is less sure than the known error says. In our repeats of gradients over 0.3 × 10²¹ V/m² that passed our other checks, our DFT code's and VASP's sizes differed by over a quarter at 17 of 48 sites of Ni and 12 of 44 of Ir, against 4% of all others.", "At Nb, Ni1 and Ni2, a coarser mesh of k-points may change the gradient by up to a quarter, or by 0.04 × 10²¹ V/m² where it is small.", "The remaining notes are on the crystal's structure and ground state.", "The crystal lies 75 meV per atom above another structure of this formula, one built by analogy with a form of TaNi₆Ga, in space group P4/mmm."]}, "run_times": {"this_property": ["Our DFT code, r²SCAN single point with electric field gradients (8 atoms, 5,120 k-points): 40 s on 16 vCPUs (Intel Xeon).", "Our DFT code, r²SCAN single point with electric field gradients (8 atoms, 2,535 k-points): 1.7 min on 4 vCPUs (Intel Xeon).", "Our DFT code, r²SCAN single point (8 atoms, 1,200 k-points): 80 s on 4 vCPUs (Intel Xeon).", "Together these used 23 vCPU-minutes."]}}